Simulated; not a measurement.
{"formula": "MgGa2SiAs4", "space_group": "I-42m", "property": "point defect", "of": {"defect": "Ga vacancy"}, "method": {"name": "HSE06 supercell at one k-point, with the atoms held where r²SCAN left them after a search in PBEsol, and corrected for its size", "program": "VASP 6.6.1, with our DFT code for the band gap and the permittivities, and pydefect 0.10.1 for the correction", "known_error": "This sort of defect wasn't checked systematically, but donors' levels deeper than 0.1 eV were 0.3 eV from measured ones on average, and anion vacancies' 0.5 eV."}, "notes": ["The remaining notes are on the crystal's structure and ground state.", "The gap in r²SCAN is typically 20 to 30% too narrow, by our tests."], "caution": "Some of these results are doubtful; see the notes after them.", "values": {"host_band_gap_eV": 1.55, "stable_charges": [3, 1, -2, -3], "further_charges_may_be_stable": true, "transition_levels": [{"charges": "+3/+1", "above_valence_band_eV": 0.13, "below_conduction_band_eV": 1.42}, {"charges": "+1/-2", "above_valence_band_eV": 0.85, "below_conduction_band_eV": 0.7}, {"charges": "-2/-3", "above_valence_band_eV": 1.13, "below_conduction_band_eV": 0.42}]}, "structure": {"cell": {"a": 5.769, "c": 11.111}, "sites": [["Mg", "2a", 0, 0, 0], ["Ga", "4d", 0, 0.5, 0.25], ["Si", "2b", 0, 0, 0.5], ["As", "8i", 0.2341, 0.2341, 0.3751]], "relaxed_in": "r²SCAN", "starting_structure": "a calculated one from the Alexandria database"}, "ground_state": {"method": "r²SCAN", "program": "our DFT code", "energy_above_hull_meV_per_atom": 14, "magnetic_order": "none"}, "notes_on_the_results": {"notes": ["Charges from +3 to −3 were calculated, in a supercell of 48 atoms whose images lie 10.7 Å apart. There, at one mean-value k-point, away from Γ, VASP relaxed 32 defect structures with PBEsol, and then, with r²SCAN, the best at each charge that the defect held. A relaxation stops, often at its first step in the second functional, once it is predicted to gain under 4 meV more in the first or 8 meV in the second, and that gain is counted. One that runs out of steps may have up to 50 meV left. The size correction (after Kumagai and Oba) uses a static permittivity of 12.5.", "VASP then ran HSE06 on seven of the defect's structures and on the perfect cell, with the atoms held. Those are the states that were stable in r²SCAN or might become so, and the hybrid hasn't tested any other charge. The valence-band top is the perfect cell's highest level, moved by r²SCAN's step from its k-point to the true top, and the gap of 1.6 eV is HSE06's by our DFT code.", "As the Fermi level rises through the gap, the defect's charge goes from +3 to +1, then −2, then −3. (+3/+1) lies 0.13 eV above the valence-band top and 1.42 eV below the conduction-band bottom. It takes more than one electron at once, but there the charge +2 lies 0.07 eV higher, so near that a negative U isn't shown. (+1/−2) lies 0.85 eV above the valence-band top and 0.70 eV below the conduction-band bottom. It takes more than one electron at once (negative U), and there the charge 0 lies 0.22 eV higher and −1 lies 0.10 eV higher. (−2/−3) lies 1.13 eV above the valence-band top and 0.42 eV below the conduction-band bottom.", "Counting from the valence-band top, the study from r²SCAN's energies, in the same gap, has (+3/+1) at 0.05 eV; (+1/−2) at 0.70 eV; (−2/−3) at 1.11 eV.", "At a charge of −3, its 4 nearest As (at first 2.47 Å away) move about 0.25 Å inwards. At a charge of −2, with one unpaired electron and 42% of the atoms' spin on one As, its 4 nearest As (at first 2.47 Å away) move by 0.1 to 0.3 Å inwards. At a charge of +1, one As atom nearby moves 2.4 Å, into the empty site, and then has 3 As at 2.47 to 2.51 Å. At a charge of +3, one As atom nearby moves 2.3 Å, into the empty site, and then has 3 As at 2.46 to 2.51 Å.", "At a charge of −1 or above, the vacancy's holes can bond the anions around it in many ways. So further starting structures brought those anions together, or moved one towards the empty site. The most promising new structures, if any, were also relaxed in r²SCAN, and count where it finds them clearly lower. A still lower one isn't ruled out. That near the valence-band top, and at so high a charge, (+3/+1) may not lie in the gap at all, given the error of the correction for the cell's size.", "At a charge of +1 and +3 it has in effect become As on Ga's site beside a vacancy of As. No barrier to that change was calculated, so a plain vacancy may persist, with other levels. Only the nearest neighbours are listed, so longer bonds may be left out.", "The study in r²SCAN has these doubts, which the hybrid hasn't tested. With the Fermi level at the conduction-band bottom, Mg on Ga's site and a distant vacancy of Mg together cost 0.8 eV less, so there this vacancy may turn into such a pair. With the Fermi level at the valence-band top, Si on Ga's site and a distant vacancy of Si together cost 0.8 eV less, so there this vacancy may turn into such a pair."]}, "run_times": {"this_property": ["Our DFT code, r²SCAN single point (8 atoms, 75 k-points): 7 s on 4 vCPUs (AMD EPYC).", "Our DFT code, HSE06 single point with band energies (8 atoms, 75 k-points, bands at 2 k-points): 46 s on 16 vCPUs (AMD EPYC).", "Our DFT code, r²SCAN single point with band energies (8 atoms, 5×5×5 k-mesh, bands at 4 k-points): 8 s on 4 vCPUs (AMD EPYC).", "Our DFT code, r²SCAN DFPT Γ-point phonons, permittivity and Born charges with their ground state (8 atoms, 147 k-points, 8×8×8 k-mesh for the density and further k-points of its own for the field's response): 46 s on 16 vCPUs (AMD EPYC).", "pydefect, finite-size charge corrections, 42 runs: 1 to 3 s each on 4 vCPUs (AMD EPYC), summing to 92 s.", "Its runs, timed or not, include those on the perfect crystal, and the semilocal search for the defect's structures."]}}